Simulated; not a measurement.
{"formula": "C7H17Br2MnNO4", "space_group": "P2_1", "property": "Bader charges", "method": {"name": "r²SCAN+rVV10, with Bader's analysis of the density", "program": "our DFT code", "known_error": "In our tests on over 100 crystals, our DFT code's and VASP's mean charges of an element differed by 0.01 e in the median, and by about 0.3 e at most, in perchlorates, where our DFT code's match a calculation with all the electrons."}, "notes": ["Sites are numbered by element in the order of the structure's list, and are given only where an element's atoms differ by 0.05 e or more.", "A Bader charge is not an oxidation state: in a salt it's usually smaller, and in an alloy it also counts how the atoms share the space.", "Our own script averages the atoms' charges, and gives any maximum of the density on a bond between two like atoms of a non-metal or metalloid to those atoms.", "The remaining notes are on the crystal's structure and ground state.", "Without a U, the gap in r²SCAN+rVV10 of a compound with moments on an open d shell can be several times too narrow.", "r²SCAN+rVV10 can choose the wrong magnetic order, or give one to a crystal that really has none."], "structure": {"cell": {"a": 8.217, "b": 8.192, "c": 9.228, "beta": 91.36}, "sites": [["N", "2a", 0.1742, -0.002, 0.3339], ["H", "2a", 0.0914, 0.2395, 0.3644], ["H", "2a", 0.1068, 0.9845, 0.4265], ["H", "2a", 0.1084, 0.3482, 0.9182], ["H", "2a", 0.1151, 0.9313, 0.2536], ["H", "2a", 0.2079, 0.761, -0.0077], ["H", "2a", 0.2174, 0.3292, 0.6257], ["H", "2a", 0.2646, 0.4866, 0.7516], ["H", "2a", 0.343, 0.2836, 0.7804], ["H", "2a", 0.3472, 0.8383, 0.4313], ["H", "2a", 0.3559, 0.3526, 0.3774], ["H", "2a", 0.3802, 0.5187, 0.0206], ["H", "2a", 0.3902, 0.1113, 0.5365], ["H", "2a", 0.3957, 0.913, 0.2557], ["H", "2a", 0.4015, 0.5907, 0.2011], ["H", "2a", 0.4216, 0.2408, 0.2271], ["H", "2a", 0.4664, 0.7149, 0.0541], ["H", "2a", 0.4415, 0.593, 0.5786], ["Mn", "2a", 0.0025, 0.064, 0.8346], ["C", "2a", 0.1257, 0.2037, 0.1389], ["C", "2a", 0.1778, 0.1767, 0.2953], ["C", "2a", 0.2398, 0.356, 0.74], ["C", "2a", 0.347, 0.9448, 0.361], ["C", "2a", 0.3542, 0.2322, 0.3274], ["C", "2a", 0.3753, 0.6271, 0.0894], ["C", "2a", 0.4259, 0.0972, 0.4237], ["O", "2a", 0.0893, 0.0836, 0.0615], ["O", "2a", 0.0954, 0.3144, 0.8152], ["O", "2a", 0.1271, 0.3513, 0.096], ["O", "2a", 0.2171, 0.7004, 0.0841], ["Br", "2a", 0.1065, 0.5917, 0.4294], ["Br", "2a", 0.2586, 0.8904, 0.7779]], "relaxed_in": "r²SCAN+rVV10", "starting_structure": "a measured one from the Crystallography Open Database"}, "values": {"mean_charges_e": {"N": -1.08, "H": 0.17, "Mn": 1.49, "C": 0.45, "O": -1.25, "Br": -0.71}, "charges_of_unlike_sites_e": {"H1": 0.12, "H2": 0.47, "H3": 0.64, "H4": 0.51, "H5": 0.6, "H6": 0.05, "H7": 0.04, "H8": 0.02, "H9": 0.09, "H10": 0.06, "H11": 0.03, "H12": 0.03, "H13": 0.04, "H14": 0.05, "H15": 0.03, "H16": 0.02, "H17": 0.05, "C1": 1.74, "C2": 0.24, "C3": 0.45, "C4": 0.26, "C5": 0.01, "C6": 0.47, "C7": 0.0, "O1": -1.28, "O2": -1.22, "O3": -1.3, "O4": -1.19}, "mean_basin_volumes_Å3": {"N": 10.4, "H": 5.6, "Mn": 10.7, "C": 8.0, "O": 14.4, "Br": 38.6}}, "ground_state": {"method": "r²SCAN+rVV10", "program": "our DFT code", "energy_above_hull_meV_per_atom": 119, "magnetic_order": "antiferromagnetic"}, "run_times": {"this_property": ["Our DFT code, r²SCAN+rVV10 single point with Bader charges (64 atoms, 72 k-points, spin-polarised): 2.5 min on 16 vCPUs (AMD EPYC)."]}}